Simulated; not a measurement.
{"formula": "Rb2NaGaO3", "space_group": "C2/m", "property": "refractive index and optical absorption", "method": {"name": "r²SCAN by independent particles, moved to HSE06's gap, without excitons, local fields, phonons or spin–orbit coupling", "program": "dft", "known_error": "In our tests on 54 crystals with direct gaps over 1.2 eV, it missed the refractive index measured below the gap by 3% on average, while Abbe numbers were about a quarter too high, and absorption near the edge was often only half the measured."}, "notes": ["The remaining notes are on the crystal's structure and ground state.", "The gap in r²SCAN is typically 20 to 30% too narrow, by our tests."], "values": {"refractive_index_at_long_wavelengths": 1.69, "electronic_permittivity": 2.86, "refractive_index_at_589_nm": 1.72, "refractive_index_at_589_nm_by_polarisation": {"at 19° from a": 1.7, "along b": 1.73, "at 36° from c": 1.73}, "birefringence_at_long_wavelengths": 0.03, "birefringence_at_589_nm": 0.032, "abbe_number": 35, "onset_of_direct_absorption_at_1_per_μm_eV": 4.45, "onset_above_band_gap_eV": 0.19, "onset_of_direct_absorption_at_10_per_μm_eV": 5.21, "direct_absorption_at_589_nm_per_μm": 0, "efficiency_of_an_ideal_solar_cell_0.5_μm_thick_by_direct_absorption_percent": 0.0}, "structure": {"cell": {"a": 6.323, "b": 10.705, "c": 7.508, "beta": 106.47}, "sites": [["Rb", "4g", 0, 0.2107, 0], ["Rb", "4i", 0.1548, 0, 0.3501], ["Na", "4h", 0, 0.2608, 0.5], ["Ga", "4i", 0.3864, 0, 0.8147], ["O", "4i", 0.3083, 0, 0.0437], ["O", "8j", 0.2064, 0.3581, 0.3221]], "relaxed_in": "r²SCAN", "starting_structure": "a calculated one, made by putting other elements into a structure from the Materials Project or the Crystallography Open Database and relaxing it with the learned potential PET-OMat"}, "ground_state": {"method": "r²SCAN", "program": "dft", "energy_above_hull_meV_per_atom": 8, "magnetic_order": "none"}, "notes_on_the_results": {"notes": ["Every transition is moved up by 0.95 eV, which makes the least direct gap 4.26 eV, as in HSE06. That is also its band gap.", "The transition across r²SCAN's least direct gap, at Γ, is forbidden or nearly so: its Kane energy 2|p|²/m is under 0.01 eV. The first transition at that point whose mean Kane energy is 1 eV or more lies 0.17 eV higher.", "Some polarisation reaches 1 per μm at 4.43 eV, and at 4.63 eV all of them do, a spread of 0.21 eV. The first polarisation lies along b and the last at 8° from a, 90° apart.", "Up to 11 eV, the mean ε₂, smoothed by 0.1 eV, has peaks of 2.7 at 7.8 eV and 2.7 at 8.9 eV.", "The onsets share the error of HSE06's gap. In our tests on crystals other than halides to which it gave 4 to 6 eV, HSE06 missed 14 measured band gaps by 0.4 eV on average, nearly always too narrow, and 28 edges of absorption by as much, either way."]}, "run_times": {"this_property": ["HSE06 single point with band energies (14 atoms, 3×3×3 k-mesh, bands at 5 k-points): 18 s on 16 vCPUs (Intel Xeon).", "r²SCAN single point with independent-particle optics (14 atoms, 63 k-points, 108 bands, k·p interpolation between the k-points): 68 s on 4 vCPUs (Intel Xeon).", "r²SCAN single point with independent-particle optics (14 atoms, 63 k-points, 1 k-point for the optics, 25 empty bands): 26 s on 4 vCPUs (Intel Xeon).", "Together these used 11 vCPU-minutes."]}}